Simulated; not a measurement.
{"material": "amorphous As₂₉Se₄₄Te₂₇", "family": "infrared chalcogenide glasses", "design": {"base": "Se", "second": "As", "second_percent": 29, "third": "Te", "third_percent": 27, "fourth": null, "fourth_percent": 0}, "nominal_atomic_percent": {"As": 29.0, "Se": 44.0, "Te": 27.0}, "method": "One cell of this glass, which learned potentials quenched from the melt and DFT then relaxed. One cell's values scatter about the glass's. The melts were cooled under a load, which was chosen to bring six trial glasses near their measured densities. So fast a quench leaves more disorder than a real glass has, and the composition may really crystallise or unmix. VASP then calculated the cells in r²SCAN+rVV10 at one k-point, without spin. A cell counts as relaxed if no force is over 0.15 eV/Å. A learned potential proposes how the ions follow a strain or a field, and directions in which it slides are pinned. That can leave one cell's modulus a fifth too high. The moduli are Voigt's averages, an upper bound. Neighbours are counted within 0.4 Å of the sum of their covalent radii but not across four-membered rings, and their means are over the atoms. The mean bond length averages each kind of bond's median. The formation energy is from the elements' crystals and molecules, whose runs had their own cutoff and k-meshes, with no correction. The electrons' responses are plain r²SCAN's. The spectrum is of independent electrons on a finer mesh, with the empty bands raised by HSE06's shift. Tauc's line is fitted where α is 100,000 to 400,000 per cm. The index is at 1550 nm, from that spectrum alone. The index leaves out the defects' absorption, below the Tauc gap or under 0.25 eV in r²SCAN. A nearly gapless cell's index can be a fifth from the others'.", "check_against_measurements": {"summary": "Against measurements on chalcogenide films and glasses, this method's mean error, and its root-mean-square error in a change, were: density 3% low and 4% (32 cases, and 1 with no value); Young's modulus 14% low and 20% (32 cases); index 7% high and 11% (18 cases); dielectric constant κ 4% high and 24% (8 cases, and 2 with no value); Tauc gap 22% low and 29% (27 cases). Over amorphous materials of all sorts, they were 1% high and 2% for 50 bond lengths, and 1% high and 13% for 53 coordination numbers. Between like materials the Tauc gap did no better than predicting no change. There were too few cases to judge dielectric constant κ. No formation energy or thermal conductivity was compared.", "properties": {"density": {"bar": "met", "least_change_taken_as_resolved": "10%"}, "Young's modulus": {"bar": "missed, with an error in a change of 20%, against a bar of 13% and 44% for predicting no change", "least_change_taken_as_resolved": "22%"}, "refractive index": {"bar": "missed, with an error in a change of 11%, against a bar of 3.5% and 22% for predicting no change", "least_change_taken_as_resolved": "13%"}, "mean bond length": {"bar": "missed, with an error in a change of 2.7% among films, against a bar of 2% and 22% for predicting no change", "least_change_taken_as_resolved": "4%"}, "mean coordination number": {"bar": "missed, with an error in a change of 13% (15% among films), against a bar of 10% and 69% for predicting no change", "least_change_taken_as_resolved": "17%"}}, "failed": {"Tauc gap, between like materials": "an error in a change of 29%, against a bar of 9% and 24% for predicting no change"}}, "atoms_in_the_cell": {"As": 30, "Se": 45, "Te": 28}, "density_g_per_cm3": 4.781, "youngs_modulus_gpa": 16.095, "mean_coordination": 2.33, "mean_bond_length_angstrom": 2.528, "formation_energy_ev_per_atom": 0.014, "static_dielectric_constant": 16.411, "refractive_index": 3.279, "tauc_gap_ev": 1.13, "bulk_modulus_gpa": 12.486, "shear_modulus_gpa": 6.262, "electronic_dielectric_constant": 10.016, "hse06_gap_between_levels_at_gamma_ev": 1.272, "failures": [], "structure_from_the_learned_potential": {"cubic_cell_side_angstrom": 14.71, "positions_angstrom": {"As": [[2.26, 12.959, 12.054], [1.238, 1.65, 6.337], [4.046, 13.694, 9.314], [10.748, 3.321, 14.269], [10.408, 12.948, 0.262], [11.401, 9.869, 12.488], [4.09, 1.931, 14.61], [2.727, 6.924, 11.298], [13.202, 0.173, 2.606], [9.852, 0.799, 9.03], [14.16, 8.091, 11.215], [6.028, 7.409, 4.983], [12.172, 2.025, 11.461], [0.165, 11.704, 3.099], [3.493, 2.496, 11.081], [11.631, 6.959, 3.545], [8.131, 5.6, 14.181], [0.39, 3.193, 3.68], [13.187, 8.21, 5.143], [2.412, 7.185, 4.791], [2.772, 9.849, 13.223], [3.705, 8.584, 1.698], [12.415, 9.696, 8.57], [6.858, 1.748, 3.139], [6.05, 3.938, 2.199], [0.288, 8.066, 2.572], [0.65, 7.527, 7.981], [1.576, 4.46, 8.686], [9.1, 4.204, 4.967], [5.85, 14.653, 6.44]], "Se": [[1.494, 2.237, 9.76], [7.444, 0.429, 13.948], [11.337, 9.047, 6.47], [13.401, 6.345, 2.011], [2.492, 3.862, 6.595], [13.774, 2.43, 5.533], [10.33, 5.538, 0.456], [11.407, 0.341, 0.951], [3.594, 5.452, 9.56], [0.776, 11.038, 12.53], [9.401, 9.799, 3.402], [3.747, 3.486, 1.675], [4.12, 11.346, 11.922], [10.282, 1.735, 6.869], [13.947, 2.294, 1.744], [6.363, 6.575, 7.234], [2.094, 1.519, 4.091], [9.373, 3.336, 12.288], [12.483, 7.401, 9.578], [1.727, 13.203, 9.712], [3.231, 10.763, 0.745], [7.46, 1.155, 9.342], [3.922, 5.978, 13.157], [12.832, 8.091, 13.238], [3.976, 0.799, 7.723], [14.077, 6.327, 6.297], [4.49, 0.255, 11.329], [12.609, 11.704, 3.883], [11.427, 4.735, 4.616], [13.965, 0.354, 11.541], [7.069, 3.51, 0.074], [12.915, 3.531, 13.206], [2.817, 8.019, 6.989], [0.133, 13.52, 1.464], [14.679, 9.834, 7.782], [8.643, 13.181, 5.214], [1.868, 7.136, 1.029], [4.38, 5.845, 4.31], [3.051, 9.346, 3.877], [9.693, 9.0, 13.939], [9.13, 2.533, 3.236], [5.847, 2.103, 5.304], [9.631, 13.176, 8.409], [14.453, 10.016, 1.239], [0.542, 6.002, 11.796]], "Te": [[9.514, 14.175, 12.738], [7.768, 10.79, 13.751], [12.613, 13.054, 10.78], [8.829, 7.41, 6.981], [1.979, 2.575, 13.224], [6.755, 7.226, 1.038], [0.166, 13.418, 5.821], [6.637, 9.684, 9.879], [4.514, 12.888, 4.8], [10.411, 3.835, 8.412], [6.896, 5.218, 10.516], [5.643, 7.974, 13.237], [5.836, 13.24, 0.073], [5.812, 11.113, 7.449], [3.266, 14.3, 0.806], [6.993, 3.501, 8.342], [7.197, 10.54, 2.373], [8.137, 10.825, 5.998], [8.237, 6.482, 3.794], [12.539, 11.98, 13.771], [7.403, 13.303, 2.843], [2.423, 12.03, 6.444], [12.192, 13.105, 7.824], [9.572, 5.715, 11.041], [9.198, 8.58, 9.561], [11.621, 10.076, 2.052], [12.969, 3.463, 9.383], [8.21, 11.899, 11.21]]}}, "structure_relaxed_by_dft": {"cubic_cell_side_angstrom": 14.821, "positions_angstrom": {"As": [[2.601, 13.101, 12.451], [1.151, 1.852, 6.609], [4.567, 14.614, 9.932], [10.702, 3.191, 14.211], [10.755, 13.089, 0.426], [11.638, 9.921, 12.602], [4.03, 1.752, 14.653], [2.87, 7.077, 11.35], [13.503, 0.106, 2.767], [9.864, 0.848, 8.895], [14.35, 8.161, 11.171], [5.969, 7.35, 5.006], [12.216, 1.986, 11.272], [14.754, 11.778, 3.712], [2.86, 3.041, 11.776], [11.594, 6.875, 3.625], [8.048, 5.449, 14.187], [0.584, 3.229, 3.729], [13.196, 8.186, 5.105], [2.365, 7.042, 4.767], [2.812, 9.878, 13.299], [3.571, 8.382, 1.6], [12.467, 9.696, 8.507], [6.824, 1.716, 3.189], [5.862, 3.828, 2.197], [0.105, 7.89, 2.57], [0.57, 7.637, 7.956], [1.51, 4.718, 8.909], [9.004, 4.197, 4.932], [5.955, 0.059, 6.594]], "Se": [[1.339, 2.513, 10.012], [7.807, 0.518, 14.081], [11.344, 9.088, 6.421], [13.265, 6.22, 2.005], [2.393, 3.959, 6.808], [13.923, 2.589, 5.535], [10.245, 5.382, 0.362], [12.026, 0.307, 0.84], [3.642, 5.47, 9.689], [0.963, 11.326, 12.542], [9.283, 9.817, 3.417], [3.588, 3.12, 1.747], [4.327, 11.339, 12.099], [10.316, 1.871, 6.783], [14.395, 2.161, 1.837], [6.347, 6.654, 7.306], [2.237, 1.604, 4.469], [9.276, 3.336, 12.28], [12.643, 7.436, 9.568], [2.285, 13.879, 10.205], [3.122, 10.624, 0.754], [7.483, 1.276, 9.257], [4.145, 6.167, 13.171], [13.134, 8.138, 13.228], [4.072, 0.89, 7.838], [14.12, 6.349, 6.313], [4.854, 1.753, 11.361], [12.369, 11.936, 3.917], [11.376, 4.673, 4.717], [13.999, 0.301, 11.135], [6.786, 3.472, 0.033], [12.891, 3.399, 13.129], [2.789, 7.881, 6.962], [0.414, 13.43, 2.004], [14.686, 9.916, 7.535], [8.657, 13.203, 5.131], [1.671, 6.997, 0.982], [4.362, 5.71, 4.381], [3.007, 9.172, 3.805], [9.947, 8.941, 13.971], [9.067, 2.599, 3.143], [5.897, 2.197, 5.355], [9.512, 13.329, 8.285], [14.314, 9.867, 1.352], [0.686, 6.129, 11.824]], "Te": [[9.901, 14.315, 13.058], [8.118, 10.866, 13.995], [12.632, 13.016, 10.693], [8.808, 7.552, 6.943], [1.606, 1.673, 13.677], [6.909, 7.301, 0.88], [0.112, 13.39, 5.901], [6.865, 9.983, 9.993], [4.565, 12.952, 5.12], [10.457, 3.913, 8.433], [6.925, 5.242, 10.583], [5.827, 8.215, 13.287], [6.058, 13.404, 13.684], [5.746, 11.509, 7.574], [4.341, 14.181, 0.927], [7.011, 3.665, 8.312], [7.194, 10.646, 2.295], [7.997, 10.865, 5.943], [8.195, 6.49, 3.799], [12.762, 12.032, 13.917], [7.289, 13.395, 2.925], [2.405, 12.146, 6.708], [12.06, 13.115, 7.89], [9.595, 5.73, 11.09], [9.255, 8.631, 9.527], [11.79, 10.022, 2.184], [13.046, 3.521, 9.286], [8.444, 12.0, 11.366]]}}, "run_times": ["melt and quench on a learned NEP in LAMMPS, and an anneal on PET-MAD-S 1.6, 6 runs (97 to 103 atoms): 964 to 1,048 s each on 4 vCPUs (AMD EPYC).", "r²SCAN+rVV10 relaxation in VASP, 6 runs (97 to 103 atoms): 1,009 to 3,220 s each on 16 vCPUs (AMD EPYC).", "r²SCAN response to a field in VASP, 2 runs (97 to 103 atoms): 2,682 to 3,964 s each on 16 vCPUs (AMD EPYC).", "r²SCAN+rVV10 force constants in VASP, 2 runs (97 to 103 atoms): 658 to 696 s each on 16 vCPUs (AMD EPYC).", "r²SCAN+rVV10 elastic constants in VASP, 6 runs (97 to 103 atoms): 920 to 1,542 s each on 16 vCPUs (AMD EPYC, Intel Xeon).", "HSE06 levels in VASP, 4 runs (97 to 103 atoms): 161 to 224 s each on 16 vCPUs (AMD EPYC, Intel Xeon).", "r²SCAN optical spectrum in VASP, 4 runs (97 to 103 atoms): 492 to 1,169 s each on 16 vCPUs (AMD EPYC).", "r²SCAN response to a field in VASP, with no result, 2 runs: 104 to 169 s each on 16 vCPUs (AMD EPYC)."]}